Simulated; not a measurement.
{"formula": "C8H21NO4S", "space_group": "P-1", "property": "refractive index and optical absorption", "method": {"name": "r²SCAN+rVV10 by independent particles, moved to HSE06's gap, without excitons, local fields, phonons or spin–orbit coupling", "program": "dft", "known_error": "In our tests on three crystals of molecules or rare-gas atoms the refractive index was 6 to 9% too high, partly because their relaxed cells are denser than the measured ones."}, "notes": ["The onsets rest on HSE06's gap, which is too narrow in such crystals, and leave out excitons, which lower a real edge and so take back much of that error, or reverse it. In our two tests, that gap lay 0.3 and 0.4 eV above the measured edge of absorption.", "The remaining notes are on the crystal's structure and ground state.", "In a crystal of molecules, the gap in r²SCAN+rVV10 was typically 35 to 45% narrower than by G₀W₀ in our tests."], "values": {"refractive_index_at_long_wavelengths": 1.55, "electronic_permittivity": 2.41, "refractive_index_at_589_nm": 1.56, "refractive_index_at_589_nm_by_polarisation": {"at 40° from c": 1.56, "at 27° from b": 1.56, "at 49° from a": 1.57}, "birefringence_at_long_wavelengths": 0.015, "birefringence_at_589_nm": 0.016, "abbe_number": 80, "onset_of_direct_absorption_at_1_per_μm_eV": 8.71, "onset_above_band_gap_eV": 0.98, "onset_of_direct_absorption_at_10_per_μm_eV": 9.2, "direct_absorption_at_589_nm_per_μm": 0, "efficiency_of_an_ideal_solar_cell_0.5_μm_thick_by_direct_absorption_percent": 0.0}, "structure": {"cell": {"a": 8.027, "b": 8.258, "c": 9.656, "alpha": 64.49, "beta": 89.7, "gamma": 75.19}, "sites": [["C", "2i", 0.0545, 0.2801, 0.1983], ["C", "2i", 0.168, 0.2377, 0.8273], ["C", "2i", 0.1699, 0.0627, 0.8095], ["C", "2i", 0.208, 0.3359, 0.2383], ["C", "2i", 0.2446, 0.8881, 0.9612], ["C", "2i", 0.275, 0.0496, 0.681], ["C", "2i", 0.2998, 0.1993, 0.3997], ["C", "2i", 0.341, 0.3392, 0.1242], ["H", "2i", -0.0038, 0.3738, 0.0796], ["H", "2i", 0.0478, 0.7164, 0.7273], ["H", "2i", 0.0367, 0.068, 0.7789], ["H", "2i", 0.0725, 0.1671, 0.505], ["H", "2i", 0.0988, 0.1383, 0.2086], ["H", "2i", 0.0925, 0.244, 0.92], ["H", "2i", 0.1119, 0.366, 0.7224], ["H", "2i", 0.1547, 0.3249, 0.5205], ["H", "2i", 0.163, 0.4751, 0.2339], ["H", "2i", 0.1666, 0.8914, 0.0535], ["H", "2i", 0.2493, 0.7602, 0.9513], ["H", "2i", 0.3001, 0.2353, 0.8572], ["H", "2i", 0.2834, 0.4373, 0.0059], ["H", "2i", 0.2937, 0.9147, 0.6797], ["H", "2i", 0.3414, 0.0576, 0.4102], ["H", "2i", 0.3763, 0.88, 0.998], ["H", "2i", 0.3879, 0.2011, 0.1273], ["H", "2i", 0.4012, 0.0724, 0.6933], ["H", "2i", 0.4116, 0.2387, 0.425], ["H", "2i", 0.4522, 0.3786, 0.1512], ["H", "2i", 0.4649, 0.4516, 0.6479], ["O", "2i", 0.1611, 0.8468, 0.484], ["O", "2i", 0.1752, 0.5664, 0.4543], ["O", "2i", 0.3777, 0.5649, 0.6451], ["O", "2i", 0.4011, 0.724, 0.3687], ["N", "2i", 0.187, 0.1939, 0.5242], ["S", "2i", 0.2722, 0.6812, 0.4778]], "relaxed_in": "r²SCAN+rVV10", "starting_structure": "a measured one from the Crystallography Open Database"}, "ground_state": {"method": "r²SCAN+rVV10", "program": "dft", "energy_above_hull_meV_per_atom": 80, "magnetic_order": "none"}, "notes_on_the_results": {"notes": ["Every transition is moved up by 1.26 eV, which makes the least direct gap 7.79 eV, as in HSE06. The band gap in HSE06 is 7.72 eV, and without phonons nothing is absorbed between the two.", "The transition across r²SCAN+rVV10's least direct gap, at Γ, is weak: its Kane energy 2|p|²/m is 0.04 eV, as a mean over polarisations. The first transition at that point whose mean Kane energy is 1 eV or more lies 1.12 eV higher.", "Direct absorption that is under 1 per μm, but can still matter in a thick piece, begins at the least direct gap of 7.79 eV.", "Some polarisation reaches 1 per μm at 8.50 eV, and at 8.84 eV all of them do, a spread of 0.35 eV. The first polarisation lies at 32° from a and the last at 23° from c, 68° apart.", "The remaining notes are on the crystal's structure and ground state.", "Its volume ends 6% smaller than in the measured structure from which it began. The calculation leaves out thermal and zero-point expansion."]}, "run_times": {"this_property": ["HSE06 single point with band energies (70 atoms, 12 k-points, bands at 6 k-points): 36 s on 16 vCPUs (AMD EPYC).", "r²SCAN+rVV10 single point with independent-particle optics (70 atoms, 36 k-points, 253 bands, k·p interpolation between the k-points): 61 s on 16 vCPUs (AMD EPYC).", "r²SCAN+rVV10 single point with independent-particle optics (70 atoms, 36 k-points, 1 k-point for the optics, 119 empty bands): 36 s on 16 vCPUs (AMD EPYC).", "Together these used 35 vCPU-minutes."]}}